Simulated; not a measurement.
{"formula": "GaNbO4", "space_group": "I-4", "property": "Seebeck coefficient against doping and temperature", "of": {"carriers": "holes"}, "method": {"name": "Boltzmann equation at a constant relaxation time, on r²SCAN's bands with spin–orbit coupling and without rVV10", "program": "The DFT code and BoltzTraP2 26.3.1", "known_error": "In our only tests with gaps over 1 eV in r²SCAN, on three oxides and TiCoSb, whose gaps reach 2.2 eV, it fell short of all 14 measured coefficients, typically by a third."}, "notes": ["BoltzTraP2 interpolated the bands from 97 k-points that symmetry leaves distinct, and misses further points near the edges by about 2 meV.", "Each mass is that of one parabolic band with as many holes and the same conductivity or Seebeck coefficient.", "The values without an axis are for grains of all orientations side by side.", "While one sign of carrier conducts, the coefficient depends on how the relaxation time changes with energy, and not on its length. The second set of values has scattering in proportion to the density of states, which in doped crystals missed measurements by more, nearly always falling short, and sometimes had the wrong sign.", "Doping only moves the Fermi level in the static crystal's bands, which is crude at 10²¹ per cm³. Phonon drag and polarons are left out, and whether the crystal can be so doped or so heated isn't calculated.", "The remaining notes are on the crystal's structure and ground state.", "In a wide-gap oxide of Ti, V, Nb, Ta, Mo or W, the gap in r²SCAN+rVV10 is typically 0 to 15% below the measured edge of absorption, by our tests."], "caution": "Some of these results are doubtful; see the notes after them.", "values": {"net_doping_per_cm3": [1e+18, 1e+19, 1e+20, 1e+21], "seebeck_coefficient_microvolt_per_K": {"300 K": [842, 643, 445, 246], "600 K": [887, 688, 490, 290], "900 K": [905, 707, 508, 309]}, "seebeck_coefficient_with_scattering_by_density_of_states_microvolt_per_K": {"300 K": [823, 624, 427, 236], "600 K": [885, 687, 488, 290], "900 K": [909, 711, 512, 313]}, "seebeck_coefficient_by_axis_microvolt_per_K": {"a": {"300 K": [840, 641, 443, 244], "600 K": [884, 686, 487, 288], "900 K": [902, 704, 505, 305]}, "c": {"300 K": [848, 649, 451, 251], "600 K": [894, 695, 497, 298], "900 K": [914, 715, 517, 318]}}, "conductivity_over_relaxation_time_1e18_per_ohm_m_s": {"300 K": [0.0041, 0.041, 0.41, 4.0], "600 K": [0.0037, 0.037, 0.37, 3.6], "900 K": [0.0032, 0.032, 0.32, 3.2]}, "conductivity_over_relaxation_time_by_axis_1e18_per_ohm_m_s": {"a": {"300 K": [0.0046, 0.046, 0.46, 4.5], "600 K": [0.004, 0.04, 0.4, 4.0], "900 K": [0.0035, 0.035, 0.35, 3.5]}, "c": {"300 K": [0.003, 0.03, 0.3, 3.0], "600 K": [0.0029, 0.029, 0.29, 2.9], "900 K": [0.0026, 0.026, 0.26, 2.6]}}, "fermi_level_below_the_valence_band_top_eV": {"300 K": [-0.19, -0.13, -0.07, -0.01], "600 K": [-0.43, -0.31, -0.19, -0.07], "900 K": [-0.68, -0.5, -0.32, -0.14]}, "conductivity_mass_in_electron_masses": {"300 K": [7.0, 7.0, 7.0, 7.0], "600 K": [7.7, 7.7, 7.7, 7.8], "900 K": [8.8, 8.8, 8.8, 8.9]}, "seebeck_mass_in_electron_masses": {"300 K": [15, 15, 15, 14], "600 K": [10, 10, 10, 10], "900 K": [8.1, 8.1, 8.1, 7.8]}, "highest_power_factor_over_relaxation_time_1e10_W_per_m_K2_s": {"300 K": 24, "600 K": 30, "900 K": 30}, "doping_at_that_power_factor_per_cm3": {"300 K": 1e+21, "600 K": 1e+21, "900 K": 1e+21}, "seebeck_coefficient_at_that_power_factor_microvolt_per_K": {"300 K": 246, "600 K": 290, "900 K": 309}, "gap_of_these_bands_eV": 5.55}, "structure": {"cell": {"a": 5.783, "c": 8.394}, "sites": [["Ga", "2a", 0, 0, 0], ["Nb", "2c", 0, 0.5, 0.25], ["O", "8g", 0.0657, 0.2484, 0.1245]], "relaxed_in": "r²SCAN+rVV10", "starting_structure": "a calculated one from the Alexandria database"}, "ground_state": {"method": "r²SCAN+rVV10", "program": "dft", "energy_above_hull_meV_per_atom": 209, "magnetic_order": "none"}, "notes_on_the_results": {"notes": ["The holes are so heavy that they may hop rather than move in bands, which the calculation assumes.", "The bands have a gap of 5.55 eV, against a gap of 5.55 eV without spin–orbit coupling.", "Within 0.3 eV of their top, the valence bands have maxima at Γ (one valley, shared by 2 bands) and at Γ (one valley, 0.13 eV lower).", "The highest power factor is sought among the dopings of 10¹⁷ to 10²¹ per cm³ that give the coefficient the carriers' own sign, and leave the Fermi level within 0.5 eV of the gap. At 300, 600 and 900 K it is still rising at one of those limits.", "The remaining notes are on the crystal's structure and ground state.", "The crystal lies 209 meV per atom above another structure of this formula, one built by analogy with a form of InNbO₄, in space group P2/c.", "Another structure of this formula, one from the Materials Project in space group C2/m, lies 188 meV per atom below the crystal."]}, "run_times": {"this_property": ["r²SCAN single point, 2 runs (6 atoms): 5 s (4×4×4 k-mesh) and 10 s (300 k-points) on 4 vCPUs (AMD EPYC).", "r²SCAN single point with band energies, 3 runs (6 atoms, 4×4×4 k-mesh): from 6 s (bands at 6 k-points) to 11 s (bands at 75 k-points) on 4 vCPUs (AMD EPYC), summing to 24 s.", "r²SCAN+SOC single point with band energies, 2 runs (6 atoms, 4×4×4 k-mesh): 12 s (bands at 85 k-points) and 17 s (bands at 48 k-points) on 16 vCPUs (Intel Xeon).", "BoltzTraP2, band interpolation and Boltzmann transport (6 atoms, 18 bands, 97 irreducible k-points): 8 s on 4 vCPUs (AMD EPYC).", "BoltzTraP2, band interpolation and search for valleys (6 atoms, 18 bands, 97 irreducible k-points): 3 s on 4 vCPUs (AMD EPYC).", "Together these used 11 vCPU-minutes."]}}